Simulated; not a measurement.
{"formula": "MnFeAs", "space_group": "P-62m", "property": "optical response and colour of a metal", "method": {"name": "r²SCAN", "program": "dft", "known_error": "In our tests on 21 metals, its reflectance near 633 nm missed the measured one by 4 percentage points in the median, but by 19 to 28 in copper, TiN and AuAl₂, and in an earlier test by 38 in VN."}, "notes": ["The spectrum is that of independent particles, without local fields or spin–orbit coupling. The free electrons' damping isn't calculated, but taken as 0.1 eV. The transitions between bands are smeared by 0.1 eV, and their lifetimes, which would smooth peaks and dips, are left out.", "A reflectance is a flat surface's at normal incidence, and the colour is that of its mirror reflection in daylight. They and ε are means over polarisations. The film is free-standing and has that mean ε, and the sunlight is AM1.5G. The sphere is far smaller than the wavelength, and a value for a range is a mean over photon energy.", "These are the figures of the magnetic order that is given, and can change much with that order. The plasma energy and colour can be far off if the moments are false. Its magnetic order, with its orbitals, has less symmetry than the structure, and so adds to any difference between polarisations. Domains, or warmth, would average that part out.", "The lowest plasmon is taken as the first energy at which ε₁ rises through zero with an ε₂ under 2, or under 5 if that zero is sharp. The strongest peak of energy loss can lie far higher. Over 8 eV ε₁ often grazes zero, so the plasmon can be many eV wide, and another zero could have counted. Its energy hasn't been tested against measurement.", "The remaining notes are on the crystal's structure and ground state.", "A real form can lie above another if it is made at high pressure or temperature. DFT can also misrank two forms, as r²SCAN puts rutile above anatase, and hcp Co above bcc.", "r²SCAN puts the magnetic metals Cr, Fe and Co too low in energy beside many of their compounds, so one that has been made can seem unstable, most of all where that element is among its competing phases.", "r²SCAN can give a metal moments that are too large, or that the real one lacks, and can choose the wrong order.", "r²SCAN's large moments on Mn made several metals' volumes over 5% too large in our tests."], "caution": "The crystal's structure or ground state is in some doubt; see the notes after the results.", "values": {"unscreened_plasma_energy_of_free_electrons_eV": 2.17, "polarisation_of_plasmon_and_onset": "along c", "lowest_plasmon_eV": 19.55, "interband_onset_eV": null, "reflectance_percent": {"450 nm": 43, "550 nm": 49, "633 nm": 50, "650 nm": 50}, "permittivity_at_633_nm": {"ε1": 1.8, "ε2": 17}, "interband_ε2": {"0.5 eV": 65, "0.75 eV": 49, "1 eV": 35, "1.25 eV": 26, "1.5 eV": 23, "2 eV": 17, "3 eV": 12, "5 eV": 9.1}, "colour_CIELAB": {"L*": 75, "a*": -1, "b*": 5, "C*": 5}, "sunlight_absorbed_by_an_opaque_piece_percent": 47, "daylight_through_a_10_nm_film_percent": 28, "width_of_hyperbolic_range_eV": null, "absorption_of_a_small_sphere_in_water_um2_per_um3": {"400 to 700 nm": 16, "700 to 1350 nm": 5.7}, "mean_interband_ε2_from_800_to_2500_nm": 37}, "structure": {"cell": {"a": 6.273, "c": 3.738}, "sites": [["Mn", "3f", 0.4062, 0, 0], ["Fe", "3g", 0.7568, 0, 0.5], ["As", "1a", 0, 0, 0], ["As", "2d", "1/3", "2/3", 0.5]], "relaxed_in": "r²SCAN", "starting_structure": "a measured one from the Crystallography Open Database"}, "ground_state": {"method": "r²SCAN", "program": "dft", "energy_above_hull_meV_per_atom": 91, "magnetic_order": "antiferromagnetic"}, "notes_on_the_results": {"notes": ["The free electrons' plasma energy is 2.17 eV (1.9 across c and 2.7 along c). The plasmon is given for light polarised along c, where the crystal conducts best. That polarisation's ε₁ first rises through zero at 0.33 eV, but with an ε₂ of 73 that is too damped to count as a plasmon. The lowest zero that is sharp, or has little loss, is the plasmon at 19.55 eV.", "For light polarised along c, the ε₂ of the transitions between bands is already over 1 at 0.3 eV, the lowest energy that is looked at, so no onset is given. A clear window, in which it stays under 1 just above the plasmon, is looked for only where the plasmon lies under 5 eV.", "At 633 nm, by axis, ε is 1.5 + 17i across c and 2.5 + 18i along c. Depending on the polarisation, the reflectance runs from 49 to 52%, a contrast of 3 points.", "The absorption of a small sphere of it in water has no strong, clear peak between 0.5 and 5 eV, but rises to 47 μm² per μm³ by 5 eV. The sphere's plasmon needs ε₁ near −3.5 and a small ε₂.", "From 0.62 eV to 1.28 eV, ε₁ is negative for one polarisation and positive for another, and that is the widest of several such stretches. But to count as hyperbolic it has to be larger in size than ε₂ in both, and no such range is 0.05 eV wide. Within that stretch it comes nearest at 1.20 eV, where ε is −0.20 + 28i across c and 1.0 + 25i along c.", "The order of its spins splits polarisations that the structure makes alike, so its contrast between polarisations and any hyperbolic range may owe something to that order, and aren't given as values.", "The remaining notes are on the crystal's structure and ground state.", "Its volume ends 6% larger than in the measured structure from which it began, which is beyond the usual error.", "Another structure of this formula, one from the Materials Project in space group P4/nmm, lies 84 meV per atom below the crystal.", "A non-collinear magnetic order, of which none was calculated, is likely to be lower.", "In its magnetic order, a distortion strains the crystal by up to 1.0% and shifts atoms by up to 0.10 Å, which is averaged out in the structure that is given."]}, "run_times": {"this_property": ["r²SCAN single point with independent-particle optics (18 atoms, 480 k-points, 139 empty bands, spin-polarised): 70 min on 16 vCPUs (AMD EPYC)."]}}